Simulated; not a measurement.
{"formula": "Zr11Fe4Zn9", "space_group": "Cmmm", "property": "magnetic ground state among collinear orders", "method": {"name": "r²SCAN", "program": "dft", "known_error": "On metals of V to Ni other than oxides and halides in our tests, it told rightly whether a magnet has a net moment or is an antiferromagnet in 82 of 96, made strong magnets' net moments 14% too large on average, and gave moments to 13 of 22 that have no magnetic order. Its competing phases and elements may have used any of our builds. Put on one zero, their energies agreed within 0.13 meV per atom in nine of ten, but about one magnetic run in fifty ended in another state."}, "notes": ["The moments are spins alone, and a site's is that within a sphere whose radius is about 0.4 of its atom's shortest bond.", "A label such as Zr2 counts that element's sites, in the structure's order.", "The polarisation is averaged over about 0.1 eV.", "Moments that are too large can reverse the polarisation's sign, as they do in iron.", "r²SCAN puts the magnetic metals Cr, Fe and Co too low in energy beside many of their compounds, so one that has been made can seem unstable, most of all where that element is among its competing phases.", "In our tests r²SCAN made most magnetic metals' net moments too large, a few by over half. A weak moment can be several times too large, and even a large one may not be real."], "caution": "Some of these results are doubtful; see the notes after them.", "structure": {"cell": {"a": 12.972, "b": 19.614, "c": 3.325}, "sites": [["Zr", "2a", 0, 0, 0], ["Zr", "4g", 0.2937, 0, 0], ["Zr", "4i", 0, 0.1644, 0], ["Zr", "4i", 0, 0.3629, 0], ["Zr", "8p", 0.2435, 0.1683, 0], ["Fe", "8q", 0.1454, 0.4032, 0.5], ["Zn", "2c", 0.5, 0, 0.5], ["Zn", "8q", 0.1066, 0.2623, 0.5], ["Zn", "8q", 0.1415, 0.0716, 0.5]], "relaxed_in": "r²SCAN", "starting_structure": "a calculated one from the Alexandria database"}, "values": {"magnetic_order": "ferromagnetic", "kind_of_order_is_decided_in_this_method": true, "net_moment_μB_per_formula_unit": 4.83, "magnetisation_T": 0.13, "site_moments_μB": {"Zr2": -0.2, "Zr3": 0.33, "Zr4": -0.2, "Zr5": -0.13, "Fe": 1.68}, "spin_polarisation_at_fermi_level_percent": 15, "list_of_orders": [{"order": "parallel spins", "energy_meV_per_magnetic_atom": 0}, {"order": "parallel spins with other moments on Zr", "energy_meV_per_magnetic_atom": 3.9}, {"order": "spins opposed in none of the Fe–Fe pairs at 3.33 Å, none at 3.77 Å, none at 3.80 Å and all at 6.59 Å", "energy_meV_per_magnetic_atom": 9.5}, {"order": "spins opposed in none of the Fe–Fe pairs at 3.33 Å, none at 3.77 Å, none at 3.80 Å and half at 6.59 Å", "energy_meV_per_magnetic_atom": 12.4}, {"order": "spins opposed in all of the Fe–Fe pairs at 3.33 Å, none at 3.77 Å, none at 3.80 Å and none at 6.59 Å", "energy_meV_per_magnetic_atom": 81}]}, "ground_state": {"method": "r²SCAN", "program": "dft", "energy_above_hull_meV_per_atom": 62}, "notes_on_the_results": {"notes": ["By their coarse meshes of k-points, the list's energies can be several meV off.", "This is the lowest state found from 25 collinear starts. The list's distances and energies, per Fe, are from rougher runs with fewer k-points, on the structure relaxed from parallel spins. With the two compared states relaxed and with the full k-points, the best other state lies 9.5 meV per Fe higher. The list leaves out further states, from +51 up."]}}